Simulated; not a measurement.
{"formula": "NbFeSb", "space_group": "F-43m", "property": "sound speeds, the Debye temperature, and rough estimates of the thermal conductivity", "method": {"name": "Christoffel's equation for sound, starting from the crystal as relaxed in AM05", "program": "VASP 6.6.1", "run_in": "AM05", "by_quantity": ["Debye temperature, longitudinal speed of sound, transverse speed of sound: AM05, from the elastic constants"], "in_general": "The elastic constants, from strained cells in the ground state's own method, give the speeds and the Debye temperature. Cahill's model gives the conductivity of a glass, and Slack's formula a rough one for the crystal, with no scattering calculated and the anharmonicity guessed from Poisson's ratio. In our test on 51 measured crystals, with r²SCAN's elastic constants, Slack's was typically off by a factor of 2.6, either way. The ground state's own program gives the stresses. Our own scripts fit the elastic constants to them, and apply the published formulas."}, "structure": {"cell": {"a": 5.879}, "sites": [["Nb", "4a", 0, 0, 0], ["Fe", "4c", 0.25, 0.25, 0.25], ["Sb", "4b", 0.5, 0.5, 0.5]], "relaxed_in": "AM05", "starting_structure": "a calculated one from the Materials Project"}, "values": {"longitudinal_sound_speed_of_a_polycrystal_in_km/s": 5.85, "shear_sound_speed_of_a_polycrystal_in_km/s": 3.16, "Debye_mean_of_the_sound_speeds_in_km/s": 3.51, "highest_sound_speed_in_any_direction_in_km/s": 6.25, "lowest_sound_speed_in_any_direction_in_km/s": 2.85, "acoustic_impedance_of_a_polycrystal_in_MRayl": 51.7, "Debye_temperature_from_the_elastic_constants_in_K": 407, "least_lattice_thermal_conductivity_at_300_K_by_Cahill's_model_in_W/(m_K)": 0.91, "lattice_thermal_conductivity_at_300_K_by_Slack's_formula_in_W/(m_K)": 26.0}, "notes_on_the_results": {"notes": ["Sound, from the elastic constants by VASP's AM05: in a polycrystal 5.85 km/s lengthwise and 3.16 in shear, from a bulk modulus of 184 GPa, a shear modulus of 88.5 GPa and a density of 8.84 g/cm³. Its acoustic impedance is 51.7 MRayl.", "The three waves' speeds in km/s are 6.25, 2.85 and 2.85 along a. Over all directions they range from 2.85 to 6.25.", "Debye temperature: 407 K, from a mean speed of 3.51 km/s, which is over the single crystal's directions and weights the slowest waves most.", "Cahill's model gives 0.91 W/(m K) at 300 K for the conductivity that its lattice would have as a glass, which is roughly the least that it could have.", "Slack's formula gives 26 W/(m K) at 300 K, for 3 atoms in the primitive cell and a Grüneisen parameter of 1.73, which is only guessed from Poisson's ratio, 0.29. No scattering of phonons was calculated."]}, "run_times": {"this_calculation": ["The learned potential PET-OMat, finite-difference Hessian to precondition DFT's relaxation, 2 runs (3 atoms): 12 s each on 4 vCPUs (AMD EPYC).", "VASP, AM05 relaxation in a fixed cell for the elastic constants, 2 runs (3 atoms, 1,024 k-points, 3 steps): 88 s to 1.7 min each on 16 vCPUs.", "Together these used 53 vCPU-minutes."]}}